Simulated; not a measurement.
{"material": "amorphous Nb₂O₅", "defect": "S in place of O", "method": "These results are calculated by density functional theory, in the hybrid HSE06 unless a key names another functional. The film is modelled by 6 periodic cells, with no surface, which were chosen from 8 for a low energy and a wide gap. First the learned potential PET-MAD-S 1.6 quenched them from the melt at about 60 K/ps, with springs to keep hot anions from pairing. r²SCAN then aged each by keeping whichever of over 100 local disturbances lowered it, and r²SCAN+rVV10 relaxed it to zero stress. Plain r²SCAN then relaxed its atoms once more. Each site is a random O atom of a cell. The film only relaxes about the defect, and isn't melted or annealed with it, so an impurity that was there during growth may be bonded otherwise. Our plane-wave PAW DFT code relaxed each charge at fixed volume and spin, first in r²SCAN (500 eV) from distorted starts and from the neighbouring charges' structures, and then in HSE06 (450 eV) from the best of those, at Γ. Spin–orbit coupling and zero-point motion are left out. Charged cells have Kumagai and Oba's correction, and vertical levels that of Gake et al., both in our own code, with the film's dielectric constants from perturbation theory in r²SCAN, at Γ in one to three of its cells.", "known_error": "In our tests, mostly on vacancies, H and main-group guests in oxides and nitrides, a site's thermodynamic level in HSE06 moved by 0.05 eV in VASP at the same structures (root mean square), by 0.2 in a cell four times as large, and by 0.2 with 60% more starts, which moved a mean of six sites by 0.1. Most hardly moved, and a few by 1 eV or more. Those starts moved HSE06's vertical levels by 0.4 eV, and formation energies in both HSE06 and r²SCAN by 0.2, apart from two sites in Si₃N₄. Where we compared them, HSE06's gaps of such cells lay from about 1.5 eV under measured ones (SiO₂ and AlN) to about 1 over (Nb₂O₅), so whether a level near an edge is in a real film's gap isn't settled.", "check_against_measurements": "In HSE06, eleven vertical levels in amorphous oxides were 0.9 eV from measured absorption, photoemission and detrapping energies (root mean square), which misses our bar of 0.6, though an absorption also has the attraction that these leave out. The error in a change was 1.2 eV, against 2.1 for predicting none. HSE06's thermodynamic levels in two silicate glasses failed against redox potentials in melts: under 80% of pairs were in order, and changes were worse than predicting none. A melt compensates each charge and these cells don't, and the errors follow the defect's charge, by about 1 eV for each unit.", "warnings": ["Some of these results are doubtful; see the notes after them."], "definitions": "A level is the Fermi level at which two relaxed charges are equal in energy, whatever barrier lies between them. A vertical level keeps the atoms of its first charge, and has no attraction between electron and hole. Each method's edges are its own highest filled and lowest empty levels of the same cell with nothing added. They can be tail states, and they and the film's own traps can lie on the miscoordinated atoms that a fast quench leaves. U is the level at which a charge gains an electron less that at which it loses one. It is given only at sites where every carrier is on or beside the defect, so its mean needn't be the difference of the mean levels. A carrier counts as spread if under about half of it lies in a sphere of 15 atoms' volume. So small a cell can't hold a shallow, hydrogen-like state. A state with no unpaired electron is spin-restricted. Each method has its own state of each charge, which is the lowest that it found, except that one with a spread carrier has to be 0.7 eV lower to count, and one with a carrier trapped elsewhere 0.5 eV. Charges that weren't tried can be lower, as the film itself can trap further carriers. A bond is any contact within 0.45 Å of the covalent radii's sum that no third atom bridges at over 80°. Formation energies have the Fermi level at the method's own valence edge, and exchange atoms with orthorhombic S₈ and O₂ molecules. They leave out what the glass itself gained, where undoing the defect shows a gain. An atom's spin or share is that in its Voronoi cell.", "charges_tried": ["+2", "+1", "0", "−1"], "site": "2 of 6", "place_angstrom": [4.6, 9.93, 9.5], "bonds_of_the_O_that_was_there_in_r2scan": "Nb at 1.88, Nb at 1.94 Å", "the_host_cells_atoms_by_number_of_bonds_in_r2scan": {"Nb": {"4": 1, "5": 5, "6": 20, "7": 4}, "O": {"2": 50, "3": 23, "4": 2}}, "structure_before_relaxing_made_from_the_r2scan_host": {"lattice_angstrom": [[11.391, -0.51, 0.042], [-0.488, 11.584, 0.526], [0.043, 0.534, 10.915]], "positions_angstrom": {"Nb1": [5.26, 10.96, 2.83], "Nb2": [8.76, 9.0, 11.28], "Nb3": [1.95, 8.01, 8.81], "Nb4": [6.69, 5.4, 1.23], "Nb5": [4.83, 7.76, 6.17], "Nb6": [0.37, 0.76, 4.22], "Nb7": [-0.12, 10.13, 8.88], "Nb8": [10.24, 8.6, 3.94], "Nb9": [6.65, 6.08, 8.39], "Nb10": [3.52, 9.68, 0.13], "Nb11": [10.43, 5.07, 1.25], "Nb12": [1.67, 3.04, 1.54], "Nb13": [6.79, 10.19, 5.58], "Nb14": [8.67, 8.37, 7.57], "Nb15": [6.38, 10.34, 8.86], "Nb16": [2.92, 10.44, 4.98], "Nb17": [6.58, 2.56, 7.84], "Nb18": [9.64, 4.57, 8.52], "Nb19": [7.45, 6.84, 4.54], "Nb20": [3.63, 2.32, 9.85], "Nb21": [2.87, 5.06, 4.37], "Nb22": [8.82, 2.01, 4.93], "Nb23": [0.56, 8.46, 0.79], "Nb24": [5.5, 2.83, 3.35], "Nb25": [8.36, 11.47, 2.32], "Nb26": [11.1, 1.34, 9.71], "Nb27": [10.67, 5.27, 5.07], "Nb28": [3.59, 5.12, 7.64], "Nb29": [3.33, 1.75, 6.16], "Nb30": [3.07, 6.44, 1.17], "O31": [2.12, 3.67, 3.23], "O32": [10.57, 5.36, 3.07], "O33": [6.5, 6.59, 6.31], "O34": [5.41, 2.52, 9.53], "O35": [3.23, 4.17, 9.18], "O36": [8.13, 2.49, 6.68], "O37": [4.93, 9.71, 1.4], "O38": [3.04, 1.72, 8.12], "O39": [1.25, 2.47, 10.36], "O40": [4.11, 1.92, 4.41], "O41": [6.8, 0.62, 8.24], "O42": [-0.38, 12.03, 8.93], "O43": [7.72, 4.2, 8.6], "O44": [3.11, 11.46, 6.59], "O45": [9.39, 8.85, 9.34], "O46": [6.4, 5.88, 10.19], "O47": [10.06, 7.05, 0.84], "O48": [3.05, 3.86, 6.32], "O49": [1.02, 10.76, 4.89], "O50": [2.6, 4.69, 0.88], "O51": [3.16, 7.76, 10.23], "O52": [10.87, 7.31, 5.12], "O53": [7.07, 10.4, 3.59], "O54": [5.46, 1.19, 2.3], "O55": [9.95, 3.49, 4.77], "O56": [3.2, 8.7, 5.53], "O57": [7.1, 2.83, 4.18], "O58": [0.13, 9.07, 2.55], "O59": [0.27, 8.11, 9.55], "O60": [9.91, 10.48, 4.14], "O61": [1.52, 9.55, 7.83], "O62": [5.31, 2.24, 6.65], "O63": [1.63, 9.46, -0.65], "O64": [8.53, 4.79, 1.21], "O65": [10.33, 0.9, 5.34], "O66": [8.23, 8.64, 5.63], "O67": [2.51, 8.48, 1.42], "O68": [8.92, 9.64, 1.8], "O69": [7.43, 10.2, 10.33], "O70": [8.78, 7.67, 3.35], "O71": [0.76, 1.55, 2.6], "O72": [7.28, 0.09, 0.97], "O73": [0.87, 6.56, 0.96], "O74": [1.09, 5.4, 5.1], "O75": [6.99, 8.11, 8.61], "O76": [4.61, 4.4, 3.96], "O77": [5.0, 10.75, 4.81], "O78": [10.25, 2.72, 8.81], "O79": [8.63, 6.44, 7.97], "O80": [8.7, 5.75, 5.27], "O81": [7.81, 10.2, 7.48], "O82": [2.1, 6.42, 7.87], "O83": [5.89, 3.76, 1.67], "O84": [7.66, 0.34, 5.22], "O85": [1.57, 1.62, 5.44], "O86": [11.38, 3.4, 1.16], "O87": [5.85, 8.23, 4.63], "O88": [6.75, 5.88, 3.15], "O89": [10.29, 5.29, 10.01], "O90": [3.28, 10.69, 3.16], "O91": [3.26, 12.01, 11.03], "O92": [10.66, 4.99, 7.04], "O93": [3.22, 2.21, 0.83], "O94": [5.49, 4.56, 7.73], "O95": [4.72, 6.9, 8.0], "O96": [9.01, 1.27, 3.03], "O97": [2.77, 6.39, 3.11], "O98": [7.49, 7.8, 11.74], "O99": [4.89, 6.36, 1.27], "O100": [3.78, 6.2, 5.74], "O101": [10.0, 0.47, 0.26], "O102": [10.79, 9.83, 10.94], "O103": [10.41, 9.2, 7.25], "O104": [5.49, 9.49, 6.96], "S105": [4.6, 9.93, 9.5]}}, "gap_in_hse06_ev": 4.24, "gap_in_r2scan_ev": 3.14, "levels": [{"charges": "+2/+1", "above_valence_edge_in_hse06_ev": 2.97, "below_conduction_edge_in_hse06_ev": 1.27, "above_valence_edge_in_r2scan_ev": 2.15}, {"charges": "+1/0", "above_valence_edge_in_hse06_ev": 1.76, "below_conduction_edge_in_hse06_ev": 2.48, "above_valence_edge_in_r2scan_ev": 1.07}, {"charges": "0/−1", "above_valence_edge_in_hse06_ev": 4.08, "below_conduction_edge_in_hse06_ev": 0.16, "above_valence_edge_in_r2scan_ev": 3.02, "notes_on_hse06": ["Here the spin changes on the atoms beside the S, and hardly on the S itself."]}, {"charges": "+2/0", "above_valence_edge_in_hse06_ev": 2.37, "below_conduction_edge_in_hse06_ev": 1.88, "above_valence_edge_in_r2scan_ev": 1.61}], "vertical_levels": [{"from_charge": "+1", "to_charge": "0", "above_valence_edge_in_hse06_ev": 2.81, "below_conduction_edge_in_hse06_ev": 1.43}, {"from_charge": "0", "to_charge": "+1", "above_valence_edge_in_hse06_ev": 0.73, "below_conduction_edge_in_hse06_ev": 3.51}, {"from_charge": "−1", "to_charge": "0", "above_valence_edge_in_hse06_ev": 3.26, "below_conduction_edge_in_hse06_ev": 0.98}], "u_by_charge_in_hse06_ev": {"+1": -1.21, "0": 2.33}, "states_in_hse06": [{"charge": "+2", "unpaired_electrons": 0, "carriers": "on or beside the defect", "lowest_of_the_charges_tried_at_fermi_levels": "below 2.37 eV", "formation_energy_in_r2scan_ev": -0.11, "correction_included_in_hse06_ev": 0.36, "bonds_of_the_added_S": "O at 1.62, Nb at 2.41, Nb at 2.59 Å", "new_bonds_between_anions": ["O63–S105 at 1.62 Å"], "other_minima": [{"uncorrected_energy_over_this_in_hse06_ev": 0.74, "unpaired_electrons": 0}, {"uncorrected_energy_over_this_in_hse06_ev": 1.97, "unpaired_electrons": 2, "carriers": "some trapped elsewhere in the film"}], "unpaired_electrons_tried_in_either_method": [0, 2], "starts": {"HSE06": 4, "r²SCAN": 19}, "largest_force_ev_per_angstrom": 0.036, "relaxed_positions_of_atoms_that_moved_over_0.15_angstrom": {"Nb1": [5.53, 11.08, 2.71], "Nb2": [8.46, 8.93, 11.27], "Nb3": [2.23, 8.14, 8.81], "Nb8": [10.16, 8.52, 4.13], "Nb10": [3.17, 10.11, 0.97], "Nb15": [6.47, 10.4, 8.73], "Nb16": [3.03, 10.5, 4.89], "Nb20": [3.48, 2.41, 9.8], "Nb23": [0.26, 8.33, 0.94], "Nb25": [8.62, 11.44, 2.41], "O34": [5.26, 2.49, 9.49], "O35": [3.11, 4.24, 9.09], "O37": [5.01, 10.1, 1.1], "O39": [1.23, 2.64, 10.27], "O42": [-0.52, 12.08, 9.02], "O44": [3.17, 11.51, 6.43], "O45": [9.43, 8.92, 9.48], "O47": [9.9, 7.09, 0.79], "O49": [1.14, 10.82, 4.79], "O51": [3.05, 7.29, 10.18], "O53": [7.22, 10.32, 3.54], "O58": [0.01, 8.91, 2.71], "O59": [0.56, 8.34, 9.64], "O61": [1.51, 9.93, 8.04], "O63": [3.25, 9.28, -0.85], "O67": [2.28, 8.41, 1.31], "O68": [8.99, 9.6, 1.58], "O69": [7.25, 10.18, 10.34], "O72": [7.52, 0.15, 1.06], "O73": [0.71, 6.46, 0.96], "O77": [5.06, 10.7, 4.59], "O78": [10.09, 2.75, 8.89], "O82": [2.18, 6.65, 7.74], "O86": [11.25, 3.31, 1.21], "O90": [3.28, 10.63, 2.87], "O91": [2.73, 12.17, 11.06], "O98": [7.21, 7.86, 11.91], "O99": [4.77, 6.25, 1.29], "O101": [10.18, 0.47, 0.36], "O102": [11.68, 9.94, 10.93], "O104": [5.58, 9.52, 6.84], "S105": [4.11, 9.92, 8.68]}}, {"charge": "+1", "unpaired_electrons": 1, "carriers": "on or beside the defect", "formation_energy_in_r2scan_ev": 2.04, "correction_included_in_hse06_ev": 0.13, "bonds_of_the_added_S": "Nb at 2.56, Nb at 2.62, Nb at 2.86 Å", "atoms_with_most_spin": [{"atom": "S105", "spin": 0.86}], "other_minima": [{"uncorrected_energy_over_this_in_hse06_ev": 0.1, "unpaired_electrons": 1}, {"uncorrected_energy_over_this_in_hse06_ev": 0.8, "unpaired_electrons": 1, "carriers": "some trapped elsewhere in the film"}], "unpaired_electrons_tried_in_either_method": [1], "starts": {"HSE06": 3, "r²SCAN": 22}, "largest_force_ev_per_angstrom": 0.017, "relaxed_positions_of_atoms_that_moved_over_0.15_angstrom": {"Nb1": [5.74, 11.16, 2.67], "Nb3": [2.16, 8.15, 8.81], "Nb10": [3.07, 10.16, 1.17], "Nb12": [1.59, 3.1, 1.7], "Nb20": [3.5, 2.32, 9.75], "Nb22": [8.84, 1.97, 5.09], "Nb25": [8.81, 11.5, 2.45], "O31": [2.16, 3.63, 3.4], "O34": [5.34, 2.63, 9.45], "O37": [4.99, 9.93, 1.51], "O38": [3.19, 1.69, 8.02], "O39": [1.31, 2.35, 9.68], "O42": [-0.69, 11.95, 8.88], "O44": [3.2, 11.5, 6.46], "O45": [9.33, 8.68, 9.31], "O50": [2.61, 4.63, 1.09], "O51": [3.01, 7.4, 10.25], "O53": [7.31, 10.42, 3.61], "O55": [9.99, 3.41, 4.91], "O59": [0.51, 8.3, 9.69], "O61": [1.49, 9.85, 8.09], "O63": [1.51, 9.93, 0.09], "O65": [10.3, 0.78, 5.46], "O67": [2.51, 8.31, 1.52], "O71": [0.71, 1.6, 2.79], "O72": [7.69, 0.25, 1.06], "O77": [5.0, 10.7, 4.48], "O78": [10.07, 2.71, 8.89], "O82": [2.12, 6.65, 7.76], "O90": [2.82, 10.76, 2.91], "O91": [3.42, 12.23, 11.04], "O93": [2.78, 2.12, 0.71], "O96": [9.2, 1.26, 3.14], "O101": [10.41, 0.47, 0.44], "O102": [10.67, 9.72, 10.89], "S105": [4.09, 9.74, 9.57]}}, {"charge": "0", "unpaired_electrons": 0, "lowest_of_the_charges_tried_at_fermi_levels": "above 2.37 eV and below 4.08 eV", "formation_energy_in_r2scan_ev": 3.1, "bonds_of_the_added_S": "Nb at 2.38, Nb at 2.54, Nb at 2.65 Å", "other_minima": [{"uncorrected_energy_over_this_in_hse06_ev": 0.08, "unpaired_electrons": 0}], "unpaired_electrons_tried_in_either_method": [0, 2], "starts": {"HSE06": 2, "r²SCAN": 13}, "largest_force_ev_per_angstrom": 0.032, "relaxed_positions_of_atoms_that_moved_over_0.15_angstrom": {"Nb1": [5.5, 11.1, 2.71], "Nb3": [2.17, 8.2, 8.89], "Nb10": [3.31, 9.98, 0.81], "Nb12": [1.59, 3.13, 1.7], "Nb16": [3.03, 10.46, 4.79], "Nb20": [3.44, 2.37, 9.74], "Nb25": [8.58, 11.52, 2.35], "Nb26": [10.99, 1.3, 9.56], "O31": [2.11, 3.62, 3.42], "O34": [5.26, 2.54, 9.48], "O35": [3.1, 4.25, 9.15], "O37": [5.17, 9.99, 1.21], "O39": [1.22, 2.37, 9.8], "O42": [-0.65, 11.93, 8.87], "O44": [3.18, 11.46, 6.4], "O45": [9.34, 8.7, 9.33], "O49": [1.17, 10.83, 4.73], "O50": [2.64, 4.66, 1.15], "O51": [2.94, 7.39, 10.35], "O56": [3.23, 8.79, 5.41], "O59": [0.42, 8.21, 9.6], "O61": [1.45, 9.77, 7.97], "O63": [1.72, 9.49, -0.34], "O67": [2.5, 8.38, 1.62], "O71": [0.67, 1.6, 2.71], "O72": [7.5, 0.28, 1.03], "O77": [5.05, 10.77, 4.63], "O78": [10.04, 2.7, 8.8], "O82": [2.19, 6.7, 7.82], "O90": [3.39, 10.62, 2.83], "O91": [3.03, 12.2, 11.14], "O93": [2.84, 2.21, 0.74], "O96": [9.15, 1.25, 3.11], "O101": [10.2, 0.49, 0.34], "S105": [4.21, 9.78, 9.46]}}, {"charge": "−1", "unpaired_electrons": 1, "carriers": "on or beside the defect", "lowest_of_the_charges_tried_at_fermi_levels": "above 4.08 eV", "formation_energy_in_r2scan_ev": 6.13, "correction_included_in_hse06_ev": -0.03, "bonds_of_the_added_S": "Nb at 2.42, Nb at 2.50, Nb at 2.58 Å", "atoms_with_most_spin": [{"atom": "Nb15", "spin": 0.58, "from_the_added_atom_angstrom": 2.4, "bonds": "O at 1.82, O at 2.01, O at 2.02, O at 2.17, O at 2.27, S at 2.42 Å"}, {"atom": "Nb17", "spin": 0.15, "from_the_added_atom_angstrom": 4.7, "bonds": "O at 1.82, O at 1.83, O at 1.99, O at 2.06, O at 2.10, O at 2.63 Å"}], "other_minima": [{"uncorrected_energy_over_this_in_hse06_ev": -0.07, "unpaired_electrons": 1, "carriers": "some trapped elsewhere in the film"}, {"uncorrected_energy_over_this_in_hse06_ev": 0.05, "unpaired_electrons": 1}], "unpaired_electrons_tried_in_either_method": [1], "starts": {"HSE06": 4, "r²SCAN": 10}, "largest_force_ev_per_angstrom": 0.044, "relaxed_positions_of_atoms_that_moved_over_0.15_angstrom": {"Nb1": [5.65, 10.98, 2.67], "Nb3": [2.28, 8.23, 8.85], "Nb5": [4.78, 7.87, 6.05], "Nb10": [3.31, 10.05, 0.82], "Nb13": [6.93, 10.14, 5.56], "Nb16": [3.2, 10.85, 4.78], "Nb20": [3.58, 2.53, 9.9], "Nb21": [2.83, 4.93, 4.46], "Nb24": [5.47, 2.62, 3.33], "Nb25": [8.7, 11.43, 2.4], "Nb28": [3.53, 5.3, 7.63], "Nb29": [3.39, 1.71, 6.31], "O34": [5.33, 2.66, 9.46], "O35": [3.13, 4.34, 9.14], "O37": [5.2, 9.83, 1.26], "O40": [4.15, 1.41, 4.21], "O45": [9.41, 8.63, 9.36], "O49": [1.32, 10.99, 4.73], "O51": [2.95, 7.37, 10.3], "O53": [7.33, 10.36, 3.57], "O54": [5.64, 1.15, 2.07], "O56": [3.38, 9.08, 5.41], "O57": [7.08, 2.62, 4.13], "O59": [0.54, 8.3, 9.66], "O60": [10.09, 10.48, 4.12], "O61": [1.5, 9.86, 8.05], "O63": [1.66, 9.72, -0.16], "O67": [2.54, 8.36, 1.6], "O68": [9.06, 9.54, 1.87], "O72": [7.64, 0.08, 0.99], "O76": [4.49, 4.04, 4.1], "O77": [5.23, 10.82, 4.61], "O82": [2.16, 6.77, 7.73], "O84": [7.85, 0.27, 5.22], "O85": [1.7, 1.72, 5.43], "O90": [3.46, 10.7, 2.82], "O91": [3.23, 12.3, 11.13], "O93": [3.24, 2.36, 0.86], "O94": [5.37, 4.77, 7.72], "O95": [4.67, 7.11, 7.94], "O96": [9.19, 1.25, 3.04], "O97": [2.9, 6.26, 3.21], "O101": [10.24, 0.41, 0.31], "S105": [4.16, 9.89, 9.47]}}], "notes_on_the_results": {"warnings": ["A later check found that this learned potential's quench tends to leave Nb₂O₅ too open. We haven't tested how that affects the defects."]}}